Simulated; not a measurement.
{"formula": "Cu2SiSe3", "space_group": "Cc", "property": "point defect", "of": {"defect": "Se vacancy", "site": ["Se", "4a", 0.3828, 0.4152, 0.1217]}, "method": {"name": "r²SCAN supercell at one k-point, searched from several starting structures in PBEsol, corrected for its size, and set against HSE06's band edges", "program": "VASP 6.6.1, with our DFT code for the band edges and the permittivity, and pydefect 0.10.1 for the correction", "known_error": "Seven anion vacancies' levels were 0.6 eV from measured ones on average; formation energies were 0.5 eV off for Schottky and Frenkel pairs, nearly all in halides, and a like calculation of neutral oxygen vacancies was 0.8 eV off."}, "notes": ["Charges from +2 to 0 were calculated, in a supercell of 48 atoms whose images lie 10.2 Å apart. There, at one mean-value k-point, away from Γ, VASP relaxed nine defect structures with PBEsol, and then, with r²SCAN, the best at each charge that the defect held. A relaxation stops, often at its first step in the second functional, once it is predicted to gain under 4 meV more in the first or 8 meV in the second, and that gain is counted. One that runs out of steps may have up to 50 meV left. The size correction (after Kumagai and Oba) uses a static permittivity of 11.2 to 13.8 by axis. Of three sites it is on the one that is lowest at a charge of +2, by 0.12 and 0.30 eV in PBEsol. Its other charges were started only there, and on another site its levels may differ.", "Only the nearest neighbours are listed, so longer bonds may be left out.", "The remaining notes are on the crystal's structure and ground state.", "r²SCAN puts Cu's and Ag's filled d levels too high, so such a compound's gap is typically 0.6 to 1.1 eV too narrow, and can close."], "caution": "Some of these results are doubtful; see the notes after them.", "values": {"host_band_gap_eV": 1.4, "stable_charges": [0], "further_charges_may_be_stable": true, "transition_levels": [], "formation_energy_with_fermi_level_at_valence_band_top_eV": {"0": 1.56}, "formation_energy_with_fermi_level_in_mid_gap_eV": 1.56, "growth_for_these_energies": {"favours_the_defect": "most", "chemical_potentials_from_elements_at_0_K_eV": {"Se": -0.62}, "in_equilibrium_with": ["the phases into which the crystal would decompose, in its place", "solid Cu₄Si from our own calculations", "solid SiSe₂ (structure by analogy)"]}}, "structure": {"cell": {"a": 6.676, "b": 11.727, "c": 6.681, "beta": 108.48}, "sites": [["Cu", "4a", 0, 0.0867, 0], ["Cu", "4a", 0.0088, 0.2548, 0.5013], ["Si", "4a", 0.0262, 0.4151, 0.0227], ["Se", "4a", 0.3828, 0.4152, 0.1217], ["Se", "4a", 0.3876, 0.0786, 0.143], ["Se", "4a", 0.3875, 0.2418, 0.6251]], "relaxed_in": "r²SCAN", "starting_structure": "a calculated one from the Materials Project"}, "ground_state": {"method": "r²SCAN", "program": "our DFT code", "energy_above_hull_meV_per_atom": 19, "magnetic_order": "none"}, "notes_on_the_results": {"notes": ["Aligned by the mean electrostatic potential, HSE06's valence-band top lies 0.57 eV below r²SCAN's, and its conduction-band bottom 0.14 eV above r²SCAN's, whose gap is 0.68 eV with the supercell's settings. Unless it is said below, a deep level stays put while those edges move, so its depth changes by that edge's shift.", "The defect seems to be neutral at every Fermi level, with no level in the gap.", "At a charge of 0, one Cu atom nearby moves 1.1 Å towards the site, and then has 1 Si at 2.37 Å, 2 Se at 2.52 Å and 1 Cu at 2.58 Å, while 2 other Cu atoms move 0.6 to 1.1 Å.", "These energies put the crystal 19 meV per atom above its competing phases of other formulas, which is within the functional's error, so it is taken as level with them, which narrows the chemical potentials' range or fixes them.", "No run was made at a negative charge, since the search stops where PBEsol shows no level of the defect's own for more electrons, so such a state isn't ruled out.", "With the Fermi level at the conduction-band bottom, Si on Se's site and a distant vacancy of Si together cost 1.0 eV less, so there this vacancy may turn into such a pair. A separate search, for the crystal's doping limits, found this defect lower, with a formation energy at the valence-band top of 2.71 eV at a charge of −1 and 4.03 eV at −2, though perhaps on another site. So a stable charge or a level may be missing or wrong here."]}, "run_times": {"this_property": ["Our DFT code, r²SCAN single point (12 atoms, 36 k-points): 16 s on 4 vCPUs (AMD EPYC).", "Our DFT code, HSE06 single point with band energies (12 atoms, 4×4×4 k-mesh, bands at 1 k-point): 2.0 min on 16 vCPUs (AMD EPYC).", "Our DFT code, r²SCAN single point with band energies (12 atoms, 80 k-points, bands at 4 k-points): 26 s on 4 vCPUs (AMD EPYC).", "Our DFT code, r²SCAN DFPT Γ-point phonons, permittivity and Born charges with their ground state (12 atoms, 180 k-points, 180-point k-mesh for the density and further k-points of its own for the field's response): 3.1 min on 16 vCPUs (AMD EPYC).", "pydefect, finite-size charge corrections, 6 runs: 2 to 3 s each on 4 vCPUs (AMD EPYC), summing to 13 s.", "Its runs, timed or not, include those on the perfect crystal, and any on an element, but not those behind its hull of competing phases."]}}